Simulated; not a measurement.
{"formula": "Y2Rh6B", "space_group": "Fm-3m", "property": "electric field gradients and quadrupole couplings", "method": {"name": "r²SCAN", "program": "dft", "known_error": "In our tests on 74 crystals, 83 quadrupole couplings of various elements lay typically 10% from the measured ones, and within 25% four times in five, though small ones can be far off."}, "notes": ["The gradients are for atoms at rest. Vzz is the tensor's principal value of largest size."], "structure": {"cell": {"a": 8.166}, "sites": [["Y", "8c", 0.25, 0.25, 0.25], ["Rh", "24e", 0.2575, 0, 0], ["B", "4a", 0, 0, 0]], "relaxed_in": "r²SCAN", "starting_structure": "a calculated one from the Open Quantum Materials Database"}, "values": {"sites": {"Y": {"Vzz_1e21_V_per_m2": 0.0}, "Rh": {"Vzz_1e21_V_per_m2": -4.48, "asymmetry": 0.0, "Vzz_axis": "along ⟨100⟩ (towards a neighbouring B)"}, "B": {"Vzz_1e21_V_per_m2": 0.0}}}, "ground_state": {"method": "r²SCAN", "program": "dft", "energy_above_hull_meV_per_atom": 0, "magnetic_order": "none"}, "notes_on_the_results": {"notes": ["Among the atoms of Rh, Vzz lies along 3 different directions.", "By Löwdin's projections, Rh's d orbitals hold 8.28 electrons, and dxy + dx²−y² − (dxz + dyz)/2 − dz² is +0.24, with z along the axis of Vzz. These counts move charge from anions to cations, so they compare only between sites with like neighbours, and to about 0.03 electron. A positive imbalance makes Vzz more positive, but uneven p orbitals, which aren't counted, often outweigh it."]}, "run_times": {"this_property": ["r²SCAN single point with electric field gradients, 2 runs (9 atoms): 10 s (11×11×11 k-mesh) and 16 s (14×14×14 k-mesh) on 4 vCPUs (AMD EPYC).", "r²SCAN single point (9 atoms, 9×9×9 k-mesh): 10 s on 4 vCPUs (AMD EPYC).", "Together these used 2.4 vCPU-minutes."]}}